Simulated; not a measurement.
{"formula": "Sr2LaRuO6", "space_group": "P2_1/c", "property": "lattice thermal conductivity", "of": {"temperature_K": 300}, "method": {"name": "the phonons' Boltzmann equation with three-phonon, four-phonon and isotope scattering but none by spins, and wave-like tunnelling between branches, on forces from r²SCAN", "program": "The DFT code, phono3py 4.13 and FourPhonon 1.3, with our own scripts for the force constants", "known_error": "In our test of r²SCAN near 300 K on 44 crystals that are bonded in three dimensions, it lay typically 13% above single crystals' measured values and 50% above polycrystals', and one in ten was off by a factor of 2. None of those was a metal or a magnet, or held hydrogen."}, "notes": ["The crystal is taken as perfectly ordered, and any mixing of its elements on one kind of site, as in a solid solution, would usually lower the conductivity, and greatly if their masses differ widely.", "The conductivity is a mean over directions, for the perfect lattice as it is at 0 K, whether or not that survives to this temperature.", "The force constants were fitted to the forces in 70 randomly displaced supercells, with Born charges found by perturbation theory with PBEsol+U, on the crystal as relaxed in that, with a U of 3.5 eV on Ru.", "The forces are those of the antiferromagnetic state that was calculated, at 0 K. Heat that the spins carry is left out, and so is their scattering of phonons. That scattering would lower the lattice's part, above all where the spins are disordered. In our test at 300 K, MnF₂, MnO and MnTe, and NiO and Fe₂O₃ with a U, came out at 0.7 to 1.4 times their measured conductivities, but Cr₂O₃ at 3.4 times.", "The strongest bonds set the cubic forces' share, which says little of a loosely held atom.", "The carriers' medians are weighted by the heat that each mode carries, and that of the free path needn't be the product of the other two. These medians follow whichever modes still carry the heat, so more scattering can raise them.", "Branches are counted from the lowest at each wavevector.", "The phonons' mesh has 315 wavevectors, and a listed mode's share of the heat is that of all its equivalent wavevectors together. The modes nearest Γ also stand for the longer waves that the mesh misses, so their shares, and those of the lowest frequencies, depend on the mesh.", "Tunnelling between branches is in the conductivity, and is left out of the shares of the heat and of the medians.", "An element's sites are numbered in the order in which the structure lists them.", "The heat capacity and the diffusivity too are the vibrations' alone.", "Wavevectors q are in the reciprocal axes of the conventional cell.", "The remaining notes are on the crystal's structure and ground state.", "r²SCAN can choose the wrong magnetic order, or give one to a crystal that really has none."], "caution": "The crystal's structure or ground state is in some doubt; see the notes after the results.", "structure": {"cell": {"a": 5.857, "b": 5.997, "c": 10.134, "beta": 124.49}, "sites": [["Sr", "4e", 0.2641, 0.0468, 0.7502], ["La", "2a", 0, 0, 0], ["Ru", "2d", 0.5, 0, 0.5], ["O", "4e", 0.1832, 0.0331, 0.2761], ["O", "4e", 0.2784, 0.6858, 0.0466], ["O", "4e", 0.3742, 0.2314, 0.054]], "relaxed_in": "r²SCAN", "starting_structure": "a calculated one from the Alexandria database"}, "values": {"conductivity_W_per_m_K": 2.1, "conductivity_by_axis_W_per_m_K": {"a": 2.1, "b": 2.0, "c": 2.0}, "principal_conductivities_W_per_m_K": [1.9, 2.0, 2.4], "isotopically_pure_conductivity_W_per_m_K": 2.1, "conductivity_in_100_nm_grains_W_per_m_K": 1.7, "conductivity_by_axis_within_one_100_nm_grain_W_per_m_K": {"a": 1.7, "b": 1.6, "c": 1.6}, "frequency_below_which_heat_is_carried_in_100_nm_grains_cm-1": {"50%": 62, "90%": 180}, "percent_of_heat_by_the_lowest_three_branches_in_100_nm_grains": 59, "lattice_thermal_diffusivity_mm2_per_s": 0.9, "isochoric_heat_capacity_MJ_per_m3_K": 2.35, "heat_carriers": {"median_free_path_nm": 21, "median_speed_km_per_s": 2.7, "median_lifetime_ps": 5.4, "percent_of_heat_capacity_that_carries_half_the_heat": 0.48}, "frequency_below_which_heat_is_carried_cm-1": {"50%": 51, "90%": 156}, "percent_of_heat_by_frequency_cm-1": {"0 to 50": 49, "50 to 100": 29, "100 to 150": 11, "150 to 200": 5, "200 to 250": 1, "250 to 300": 1, "over 300": 4}, "percent_of_heat_by_branch": {"1": 20, "2": 23, "3": 25, "4": 2, "5": 3, "6": 2, "7 to 60": 25}, "modes_that_carry_the_most_heat": [{"branch": 3, "at": "q = (0, 0, 1/5)", "equivalent_wavevectors": 2, "frequency_cm-1": 49, "speed_km_per_s": 5.9, "lifetime_ps": 14, "percent_of_heat": 4.5}, {"branch": 3, "at": "q = (1/9, 0, −1/5)", "equivalent_wavevectors": 2, "frequency_cm-1": 42, "speed_km_per_s": 5.5, "lifetime_ps": 12, "percent_of_heat": 3.3}, {"branch": 3, "at": "q = (1/9, 1/7, −1/5)", "equivalent_wavevectors": 4, "frequency_cm-1": 62, "speed_km_per_s": 5.3, "lifetime_ps": 6.9, "percent_of_heat": 3.2}, {"branch": 3, "at": "q = (1/9, 0, 0)", "equivalent_wavevectors": 2, "frequency_cm-1": 40, "speed_km_per_s": 5.0, "lifetime_ps": 13, "percent_of_heat": 3.1}, {"branch": 2, "at": "q = (0, 1/7, 0)", "equivalent_wavevectors": 2, "frequency_cm-1": 28, "speed_km_per_s": 3.3, "lifetime_ps": 25, "percent_of_heat": 3.0}, {"branch": 3, "at": "q = (0, 1/7, 0)", "equivalent_wavevectors": 2, "frequency_cm-1": 46, "speed_km_per_s": 5.5, "lifetime_ps": 9.0, "percent_of_heat": 2.9}, {"branch": 1, "at": "q = (1/9, 0, 0)", "equivalent_wavevectors": 2, "frequency_cm-1": 24, "speed_km_per_s": 3.1, "lifetime_ps": 28, "percent_of_heat": 2.5}, {"branch": 3, "at": "q = (0, 1/7, 1/5)", "equivalent_wavevectors": 4, "frequency_cm-1": 64, "speed_km_per_s": 5.2, "lifetime_ps": 5.4, "percent_of_heat": 2.5}], "heat_capacity_weighted_anharmonic_linewidth_percent_of_frequency": 3.7, "cubic_forces_at_classical_thermal_displacements_percent_of_harmonic": 16, "four_phonon_percent_of_heat_carrying_phonons_scattering": 10, "tunnelling_percent_of_conductivity": 20}, "ground_state": {"method": "r²SCAN", "program": "dft", "energy_above_hull_meV_per_atom": 25, "magnetic_order": "antiferromagnetic"}, "notes_on_the_results": {"notes": ["The direction of the lowest principal value lies 25° from c.", "The conductivity would be 10% higher without four-phonon scattering, and unchanged in the relaxation-time approximation.", "Our own correction for the longest sound waves, which phono3py's mesh samples poorly, gives 15% of the conductivity.", "The grains' walls are taken to scatter every phonon. The conductivity in grains includes 0.42 W/(m K) of tunnelling, which was calculated again with the walls' scattering added to the modes' widths. The values by axis within one grain include tunnelling.", "Tunnelling isn't calculated again for the mean values without four-phonon scattering and with one isotope of each element, but is held at 0.42 W/(m K).", "By the fitted force constants, the lowest optical mode at Γ is 75 cm⁻¹, with 41% of its kinetic energy on La, 37% on Sr and 12% on O; and the lowest mode of the waves that double the cell, at q = (1/2, 0, 0), is 29 cm⁻¹, with 40% of its kinetic energy on Sr, 36% on La and 23% on O (11% on O1). Under 40 cm⁻¹ the fit can be off by tens of cm⁻¹, and can hide a weak instability. A mode can be low because its atoms are heavy, so these shares needn't show which atom is held most loosely.", "A separate calculation of its harmonic spectrum, by frozen waves, found no imaginary mode at its own wavevectors.", "The remaining notes are on the crystal's structure and ground state.", "Without a U, the gap in r²SCAN of a compound with moments on an open d shell can be several times too narrow.", "The ground state leaves out spin–orbit coupling, which is strong on Ru, and can change or remove the moments, and with them the order and any gap."]}, "run_times": {"this_property": ["Drawing of randomly displaced supercells: 2 s on 4 vCPUs (AMD EPYC).", "r²SCAN single point, 74 runs (spin-polarised): from 18 s (60 atoms, 6 k-points) to 89 s (100 atoms, 12 k-points) on 16 vCPUs (AMD EPYC), summing to 48 min.", "PBEsol+U single point (20 atoms, 36 k-points, spin-polarised): 35 s on 4 vCPUs (AMD EPYC).", "PBEsol+U single point (20 atoms, 140 k-points, spin-polarised): 25 s on 16 vCPUs (AMD EPYC).", "PBEsol+U relaxation (20 atoms, 36 k-points, spin-polarised, 5 steps): 13 s on 16 vCPUs (AMD EPYC).", "PBEsol+U single point with band energies, 2 runs (20 atoms, 140 k-points, spin-polarised): 25 s (bands at 29 k-points) and 40 s (bands at 147 k-points) on 16 vCPUs (AMD EPYC).", "PBEsol+U DFPT permittivity and Born charges with their ground state (20 atoms, 90 k-points, further k-points of its own for the field's response, spin-polarised): 3.3 min on 16 vCPUs (AMD EPYC).", "phono3py and FourPhonon, phonon Boltzmann transport with three-phonon scattering and randomly sampled four-phonon processes, after a fit of force constants to given forces (20 atoms, 315 three-phonon q-points): 5.1 min on 16 vCPUs (AMD EPYC).", "Together these used 16 vCPU-hours."]}}